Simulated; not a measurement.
{"formula": "Co2MoGa", "space_group": "P4/mmm", "property": "orbital make-up of the electronic states", "method": {"name": "r²SCAN, with Löwdin's projections of the states", "program": "our DFT code", "known_error": "In our tests on 61 crystals, our DFT code and VASP agreed within 0.05 eV on a centre and 1 point on a share nine times in ten, but another choice of orbitals often changes a share by 10 to 60% of itself, and typically moves a centre by 0.1 eV, or by 0.3 for an early metal's d and 0.7 for a metal's p."}, "notes": ["Our DFT code projects the states on free atoms' orbitals, made orthogonal by Löwdin's method, and our own script averages over energy, so counts and shares are approximate.", "A shell's centre is the mean energy of the middle 80% of its filled states, over all its element's atoms, and its marks are the means around their 10% and 90% points. Its count includes its share of the bonds, so a formally empty shell has one too.", "Energies are from the Fermi level, and states are counted down to −12 eV, or −17 for Mo 4d, Ga 4s and Ga 4p. A shell may have gaps between its marks, so its centre is a mean and needn't be a level. Weight in a distant band can pull a mark far out, and the centre too.", "Densities of states are of both spins, and are converged to about 5%, except beside narrow peaks and in dips. Those at the Fermi level are averaged over about 0.1 eV, so beside a steep edge they take in its tail.", "The rest of the states lies in shells that aren't named, such as most elements' outer s, or in no orbital, as between the atoms. Most metals' empty p shells aren't projected on, so their neighbours' counts and shares take in part of that weight.", "The remaining notes are on the crystal's structure and ground state.", "r²SCAN puts the magnetic metals Cr, Fe and Co too low in energy beside many of their compounds, so one that has been made can seem unstable, most of all where that element is among its competing phases.", "r²SCAN can give a metal moments that are too large, or that the real one lacks, and can choose the wrong order."], "structure": {"cell": {"a": 2.758, "c": 6.582}, "sites": [["Co", "2g", 0, 0, 0.2641], ["Mo", "1c", 0.5, 0.5, 0], ["Ga", "1d", 0.5, 0.5, 0.5]], "relaxed_in": "r²SCAN", "starting_structure": "a calculated one from the Alexandria database"}, "values": {"filled_shells": {"Co 3d": {"electrons_per_atom": 7.8, "centre_eV": -2.58, "lower_mark_eV": -4.4, "upper_mark_eV": -1.1}, "Mo 4d": {"electrons_per_atom": 5.3, "centre_eV": -3.0, "lower_mark_eV": -5.0, "upper_mark_eV": -0.9}, "Ga 4s": {"electrons_per_atom": 1.1, "centre_eV": -7.92, "lower_mark_eV": -11.1, "upper_mark_eV": -3.6}, "Ga 4p": {"electrons_per_atom": 2.5, "centre_eV": -4.65, "lower_mark_eV": -9.0, "upper_mark_eV": -1.5}}, "states_at_the_fermi_level_per_eV_per_atom": 0.33, "mean_states_per_eV_per_atom_in_ranges_from_the_fermi_level": {"−1.5 to 0 eV": 0.74, "−0.3 to 0 eV": 0.42, "0 to 0.3 eV": 0.43, "0 to 1.5 eV": 0.8}, "shares_at_the_fermi_level_percent": {"Co 3d": 50, "Mo 4d": 37, "Ga 4p": 5, "Ga 4s": 1, "the rest": 7}, "states_at_the_fermi_level_per_eV_per_atom_of_its_element": {"Co 3d": 0.33, "Mo 4d": 0.49, "Ga 4s": 0.012, "Ga 4p": 0.072}}, "ground_state": {"method": "r²SCAN", "program": "our DFT code", "energy_above_hull_meV_per_atom": 65, "magnetic_order": "antiferromagnetic"}, "notes_on_the_results": {"notes": ["Within 1.5 eV of the Fermi level the density of states, per eV and atom and averaged over about 0.1 eV, is highest (1.66) at −1.35 eV. It stays above half of that from −2.98 to −1.12 eV, which reaches beyond those 1.5 eV. Within 1.5 eV of the Fermi level it is lowest (0.32) at +0.05 eV."]}, "run_times": {"this_property": ["Our DFT code, r²SCAN single point with density of states (8 atoms, 10×10×10 k-mesh, 18×18×18 k-mesh for the density of states, spin-polarised): 44 s on 16 vCPUs (AMD EPYC)."]}}